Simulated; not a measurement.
{"series": "The ions of LuHₙ, in the gas", "what_changes": "the number of H ligands, n", "about": "These values are gathered from the members' own records, and the series may have further members that aren't given here. A pair of members is compared in the methods that have both. The methods disagree on it if two put it in opposite orders, each by more than any stated margin, and it's otherwise too close to tell if one is within that margin. Signs are counted likewise. A percentage is null where the mean size is within the margin. Agreement between methods doesn't show that they're right.", "quantities": [{"quantity": "the vertical ionisation energy, in eV", "methods_and_checks": ["Single points in PySCF, in a triple-zeta basis with diffuse functions (quadruple zeta for CCSD(T)), on ωB97X-D3(BJ) structures, with a shared spin–orbit shift and, unless the value is vertical, zero-point energy. A member may never have been made. The check that follows covers only the members that are marked as within it. On 24 measured vertical ionisation energies of transition metals' compounds (d⁰ and d¹⁰ halides and oxides, metallocenes and two carbonyls), ωB97M-V is off by a mean of 0.22 eV (2.3%), which passes the limit of 5% that was set beforehand, as do its trends."], "members": [{"member": "LuH", "ωB97M-V": 6.81, "PBE0-D3(BJ)": 6.62, "r²SCAN-D4": 6.53, "B2GP-PLYP-D3(BJ)": 6.62, "CCSD(T)": 6.73}, {"member": "LuH2", "ωB97M-V": 6.46, "PBE0-D3(BJ)": 6.57, "r²SCAN-D4": 6.62, "B2GP-PLYP-D3(BJ)": 6.47, "CCSD(T)": 6.41}, {"member": "LuH3", "ωB97M-V": 9.74, "PBE0-D3(BJ)": 9.37, "r²SCAN-D4": 9.22, "B2GP-PLYP-D3(BJ)": 9.54, "CCSD(T)": 9.69}], "agreement": {"margin": 0.05, "all methods": {"on_each_member's_sign": {"agree": 3, "disagree": 0}, "on_each_pair's_order": {"agree": 2, "disagree": 1}}, "PBE0-D3(BJ) against ωB97M-V": {"on_each_member's_sign": {"agree": 3, "disagree": 0}, "on_each_pair's_order": {"agree": 2, "disagree": 0, "too_close_to_tell": 1}, "mean_difference": -0.15, "mean_absolute_difference_as_percent_of_the_mean_size": 2.9, "mean_absolute_difference_in_changes_between_members_as_percent_of_their_mean_size": 14.6}, "r²SCAN-D4 against ωB97M-V": {"on_each_member's_sign": {"agree": 3, "disagree": 0}, "on_each_pair's_order": {"agree": 2, "disagree": 1}, "mean_difference": -0.213, "mean_absolute_difference_as_percent_of_the_mean_size": 4.2, "mean_absolute_difference_in_changes_between_members_as_percent_of_their_mean_size": 20.7}, "B2GP-PLYP-D3(BJ) against ωB97M-V": {"on_each_member's_sign": {"agree": 3, "disagree": 0}, "on_each_pair's_order": {"agree": 3, "disagree": 0}, "mean_difference": -0.127, "mean_absolute_difference_as_percent_of_the_mean_size": 1.7, "mean_absolute_difference_in_changes_between_members_as_percent_of_their_mean_size": 6.4}, "CCSD(T) against ωB97M-V": {"on_each_member's_sign": {"agree": 3, "disagree": 0}, "on_each_pair's_order": {"agree": 3, "disagree": 0}, "mean_difference": -0.06, "mean_absolute_difference_as_percent_of_the_mean_size": 0.8, "mean_absolute_difference_in_changes_between_members_as_percent_of_their_mean_size": 0.9}}}, {"quantity": "the adiabatic ionisation energy, in eV", "methods_and_checks": ["Single points in PySCF, in a triple-zeta basis with diffuse functions (quadruple zeta for CCSD(T)), on ωB97X-D3(BJ) structures, with a shared spin–orbit shift and, unless the value is vertical, zero-point energy. A member may never have been made. Each ion has the lowest form that any start reached. Other isomers weren't searched for, and may lie lower. The check that follows covers only the members that are marked as within it. On 23 measured adiabatic ionisation energies of transition metals' compounds (small oxides, carbonyls, Cp compounds and three monofluorides), ωB97M-V is off by a mean of 0.22 eV (2.9%), which passes the limit of 5% that was set beforehand, as do its trends."], "members": [{"member": "LuH", "ωB97M-V": 6.8, "PBE0-D3(BJ)": 6.6, "r²SCAN-D4": 6.51, "B2GP-PLYP-D3(BJ)": 6.61, "CCSD(T)": 6.73}, {"member": "LuH2", "ωB97M-V": 6.39, "PBE0-D3(BJ)": 6.48, "r²SCAN-D4": 6.51, "B2GP-PLYP-D3(BJ)": 6.4, "CCSD(T)": 6.38}, {"member": "LuH3", "note": "LuH3⁺ has 1 new H–H contact at a bonding distance (0.76 Å). So this value isn't comparable with an intact ion's.", "ωB97M-V": 7.73, "PBE0-D3(BJ)": 7.51, "r²SCAN-D4": 7.62, "B2GP-PLYP-D3(BJ)": 7.38, "CCSD(T)": 7.53}], "agreement": {"margin": 0.05, "all methods": {"on_each_member's_sign": {"agree": 3, "disagree": 0}, "on_each_pair's_order": {"agree": 2, "disagree": 0, "too_close_to_tell": 1}}, "PBE0-D3(BJ) against ωB97M-V": {"on_each_member's_sign": {"agree": 3, "disagree": 0}, "on_each_pair's_order": {"agree": 3, "disagree": 0}, "mean_difference": -0.11, "mean_absolute_difference_as_percent_of_the_mean_size": 2.4, "mean_absolute_difference_in_changes_between_members_as_percent_of_their_mean_size": 23.1}, "r²SCAN-D4 against ωB97M-V": {"on_each_member's_sign": {"agree": 3, "disagree": 0}, "on_each_pair's_order": {"agree": 2, "disagree": 0, "too_close_to_tell": 1}, "mean_difference": -0.0933, "mean_absolute_difference_as_percent_of_the_mean_size": 2.5, "mean_absolute_difference_in_changes_between_members_as_percent_of_their_mean_size": 30.6}, "B2GP-PLYP-D3(BJ) against ωB97M-V": {"on_each_member's_sign": {"agree": 3, "disagree": 0}, "on_each_pair's_order": {"agree": 3, "disagree": 0}, "mean_difference": -0.177, "mean_absolute_difference_as_percent_of_the_mean_size": 2.6, "mean_absolute_difference_in_changes_between_members_as_percent_of_their_mean_size": 26.9}, "CCSD(T) against ωB97M-V": {"on_each_member's_sign": {"agree": 3, "disagree": 0}, "on_each_pair's_order": {"agree": 3, "disagree": 0}, "mean_difference": -0.0933, "mean_absolute_difference_as_percent_of_the_mean_size": 1.3, "mean_absolute_difference_in_changes_between_members_as_percent_of_their_mean_size": 14.2}}}, {"quantity": "the adiabatic electron affinity, in eV", "methods_and_checks": ["Single points in PySCF, in a triple-zeta basis with diffuse functions (quadruple zeta for CCSD(T)), on ωB97X-D3(BJ) structures, with a shared spin–orbit shift and, unless the value is vertical, zero-point energy. A member may never have been made. Each ion has the lowest form that any start reached. Other isomers weren't searched for, and may lie lower. The check that follows covers only the members that are marked as within it. On 36 measured adiabatic electron affinities of transition metals' compounds (mostly oxides and carbonyls, with only two halides), ωB97M-V is off by a mean of 0.20 eV (9.8%), which passes the limit of 12% that was set beforehand, as do its trends."], "members": [{"member": "LuH", "note": "The lowest form found of LuH⁻ doesn't hold its electron in ωB97M-V."}, {"member": "LuH2", "ωB97M-V": 0.92, "PBE0-D3(BJ)": 0.85, "r²SCAN-D4": 0.81, "B2GP-PLYP-D3(BJ)": 0.84, "CCSD(T)": 1.15}, {"member": "LuH3", "ωB97M-V": 0.69, "PBE0-D3(BJ)": 0.9, "r²SCAN-D4": 0.97, "B2GP-PLYP-D3(BJ)": 0.78, "CCSD(T)": 0.86}], "agreement": {"margin": 0.05, "all methods": {"on_each_member's_sign": {"agree": 2, "disagree": 0}, "on_each_pair's_order": {"agree": 0, "disagree": 1}}, "PBE0-D3(BJ) against ωB97M-V": {"on_each_member's_sign": {"agree": 2, "disagree": 0}, "on_each_pair's_order": {"agree": 0, "disagree": 0, "too_close_to_tell": 1}, "mean_difference": 0.07, "mean_absolute_difference_as_percent_of_the_mean_size": 17.4, "mean_absolute_difference_in_changes_between_members_as_percent_of_their_mean_size": 121.7}, "r²SCAN-D4 against ωB97M-V": {"on_each_member's_sign": {"agree": 2, "disagree": 0}, "on_each_pair's_order": {"agree": 0, "disagree": 1}, "mean_difference": 0.085, "mean_absolute_difference_as_percent_of_the_mean_size": 24.2, "mean_absolute_difference_in_changes_between_members_as_percent_of_their_mean_size": 169.6}, "B2GP-PLYP-D3(BJ) against ωB97M-V": {"on_each_member's_sign": {"agree": 2, "disagree": 0}, "on_each_pair's_order": {"agree": 1, "disagree": 0}, "mean_difference": 0.005, "mean_absolute_difference_as_percent_of_the_mean_size": 10.6, "mean_absolute_difference_in_changes_between_members_as_percent_of_their_mean_size": 73.9}, "CCSD(T) against ωB97M-V": {"on_each_member's_sign": {"agree": 2, "disagree": 0}, "on_each_pair's_order": {"agree": 1, "disagree": 0}, "mean_difference": 0.2, "mean_absolute_difference_as_percent_of_the_mean_size": 24.8, "mean_absolute_difference_in_changes_between_members_as_percent_of_their_mean_size": 26.1}}}, {"quantity": "the peak of the total cross section for ionisation by electrons, in Å²", "methods_and_checks": ["The binary-encounter-Bethe (BEB) model, on PySCF's Hartree–Fock orbitals with its threshold moved to DFT's ionisation energy, or on G₀W₀'s levels from ωB97X-D3(BJ). Both have core potentials beyond Ne. On 1 measured peak cross section of a transition metal's compound, BEB on Hartree–Fock's levels is off by 0.30 Å² (2.0%), but that is too few to judge."], "members": [{"member": "LuH", "BEB on Hartree–Fock's levels": 6.15, "BEB on G₀W₀'s levels": 6.45}, {"member": "LuH2", "BEB on Hartree–Fock's levels": 6.11, "BEB on G₀W₀'s levels": 6.46}, {"member": "LuH3", "BEB on Hartree–Fock's levels": 6.27, "BEB on G₀W₀'s levels": 6.48}], "agreement": {"BEB on G₀W₀'s levels against BEB on Hartree–Fock's levels": {"on_each_member's_sign": {"agree": 3, "disagree": 0}, "on_each_pair's_order": {"agree": 2, "disagree": 1}, "mean_difference": 0.287, "mean_absolute_difference_as_percent_of_the_mean_size": 4.6, "mean_absolute_difference_in_changes_between_members_as_percent_of_their_mean_size": 87.5}}}, {"quantity": "the mean static electronic polarisability, in Å³", "methods_and_checks": ["ωB97M-V without its VV10 term, in PySCF, with all electrons in x2c-TZVPPall and diffuse functions. The polarisability is the electronic part alone, from the dipole in small static fields. The check that follows covers only the members that are marked as within it. On 16 measured polarisabilities (of hydrides, halides, three metallocenes and OsO4), ωB97M-V is off by a mean of 0.31 Å³ (3.6%), which passes the limit of 6% that was set beforehand, as do its trends."], "members": [{"member": "LuH", "ωB97M-V": 14.8}, {"member": "LuH2", "ωB97M-V": 12.6}, {"member": "LuH3", "ωB97M-V": 6.79}]}]}